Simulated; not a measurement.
{"material": "amorphous SiO₂/largely crystalline HfO₂ with an oxide layer of 75% Ba and 25% Eu", "family": "dipole layers between amorphous silica and largely crystalline hafnia", "design": {"dopant": "Eu", "codopant": "Ba", "share": 75}, "added_cations_1e14_per_cm2": {"Ba": 5.44, "Eu": 1.81}, "method": "Learned potentials made this structure. NEP89 quenched the two films, and PET-MAD relaxed them, and then, with every mass set to 25 u, melted the middle of the stack at 5000 K, held it at 3200 K for 4.5 ps, cooled it to 1400 K in 9 ps and then to 100 K, and relaxed it. r²SCAN in VASP at 420 eV (PAW, Γ point, dipole correction) then relaxed it for up to 12 steps, towards 0.12 eV/Å. Atoms tagged 0 stayed where the potentials put them, and those tagged 2 moved as one body. A threshold shift is the vacuum step of a blank, which is the same stack with a layer of HfO₂, less this stack's. The learned potential is poor for open 4f shells, so it melted Y in place of Eu, and only the DFT relaxation tells the two apart. There Eu is trivalent, with its 4f electrons held in the core, so their levels are left out of the gap. Our DFT code has no PAW file of Eu, Gd or Yb with 4f in the core, so VASP calculated these cells. The undoped ones are our DFT code's.", "check_against_measurements": "This method missed its check: for six elements, differences between mean shifts were 0.32 V off, where 0.25 was allowed and predicting no change gives 0.44. That supports a large change's direction, and not its size. The other quantities are unchecked. No measured shift was compared for Ba. No measured shift was compared for Eu.", "limits": "There is no silicon channel, gate metal or fixed charge, and the layer was put at the interface by hand. The potentials have no explicit long-range electrostatics. PET-MAD's energies favour large dipoles more than r²SCAN's do, so it probably exaggerates differences between layers. The slab's free faces can set its gap. The melt's height is fixed by an assumed volume for each oxide, which the added thickness mostly repeats.", "note": "This is one small glass. Its step scatters from glass to glass by 0.6 to 1.2 V, depending on the layer, so only the mean of many is a prediction. A state's shares are of its weight inside VASP's PAW spheres, and another division would give other shares.", "zero_of_the_shifts": "The blank only adds HfO₂ to HfO₂, which should shift nothing, yet its vacuum step lies 0.26 ± 0.05 V from that of the stack with no layer, for an unknown cause. So the zero of these shifts is unsure by about that much, and those from the blank were mostly more negative than the measured ones.", "threshold_shift_of_all_cells_V": {"mean": -1.198, "standard_error": 0.086, "cells": 127, "mean_from_the_stack_with_no_layer": -0.934}, "r2SCAN": {"vacuum_step_hafnia_less_silica_eV": -1.206, "slab_gap_eV": 4.253, "highest_filled_state_shares": {"Si": 0.0, "O": 0.93, "Hf": 0.06, "Ba": 0.0, "Eu": 0.01}, "lowest_empty_state_shares": {"Si": 0.0, "O": 0.14, "Hf": 0.86, "Ba": 0.0, "Eu": 0.0}, "threshold_shift_V": -0.488, "largest_force_left_eV_per_angstrom": 0.337, "dopants": {"Ba": {"effective_coordination_number": 6.1, "oxygen_bond_angstrom": 2.754, "share_of_its_oxygens_on_Si": 0.59, "share_of_its_oxygens_on_Hf": 0.59}, "Eu": {"effective_coordination_number": 5.52, "oxygen_bond_angstrom": 2.277, "share_of_its_oxygens_on_Si": 0.5, "share_of_its_oxygens_on_Hf": 0.67}}, "Si_O_Si_bridges": 40, "oxygens_on_one_Si": 16, "O_O_bonds": 0}, "structure_from_the_learned_potentials": {"cell_angstrom": [10.5, 10.5, 30.0], "elements": "Si O O O O O Si O O O O O Si Si O Si O O O Si O O O Si O Si Si Si O O Si Si O Si Si Si O O O Si Si O Si O O Si O O O O O Si O Si O O O O Si O Si O Si O O O O O O O O O O O O O O O Hf Hf O O O O O Hf Hf Hf Hf O O O O O O O Hf O Hf Hf O Hf O Hf Hf O O O O O Hf O O O O O O Hf O O O Hf O O Hf Hf O Hf O O Hf O Hf Hf O Hf O O O O O O Hf Hf Ba O Ba O Ba Ba O Eu Ba O Ba O O Eu O O O", "tags": "11011111001111111000010010000111011000100000100000101010101000101110011111122212122121211121221121222221222111211212211212111112221221221112221111111111111111111", "positions_angstrom": [[10.028, 1.158, 11.987], [1.388, 6.523, 13.078], [5.498, 1.942, 8.016], [4.797, 9.149, 12.048], [8.995, 1.947, 12.905], [3.429, 7.836, 10.266], [2.424, 6.725, 9.647], [2.109, 2.921, 14.609], [8.62, 5.064, 6.916], [3.021, 6.167, 8.222], [5.672, 1.617, 12.146], [7.445, 5.083, 11.752], [8.724, 8.817, 12.703], [5.76, 5.096, 11.826], [5.358, 6.59, 11.408], [7.769, 3.848, 16.695], [8.356, 7.634, 11.611], [2.45, 4.68, 6.013], [6.457, 4.384, 8.245], [3.416, 8.642, 6.477], [3.221, 0.674, 7.656], [8.262, 5.984, 9.433], [1.993, 8.897, 7.273], [6.089, 3.212, 7.194], [1.011, 3.898, 12.419], [8.752, 9.887, 7.538], [2.376, 6.126, 6.707], [6.188, 8.374, 8.028], [5.011, 3.895, 6.19], [3.938, 1.601, 10.124], [3.745, 6.812, 17.079], [4.526, 2.475, 11.364], [9.232, 0.253, 6.239], [8.54, 6.114, 11.018], [1.021, 5.462, 11.968], [0.744, 7.982, 7.8], [3.233, 3.182, 8.009], [9.786, 8.64, 7.711], [1.046, 7.56, 9.334], [7.53, 5.58, 8.032], [8.826, 3.444, 6.817], [0.48, 1.343, 7.856], [0.002, 1.269, 6.296], [3.533, 9.895, 5.447], [2.072, 5.556, 10.685], [3.462, 3.5, 6.409], [7.404, 2.807, 6.346], [4.726, 8.61, 7.41], [8.807, 0.345, 8.857], [3.287, 2.171, 5.502], [3.827, 3.612, 18.868], [3.953, 1.818, 8.558], [9.643, 10.039, 11.997], [2.821, 0.724, 6.05], [3.305, 2.593, 12.369], [9.991, 2.781, 5.89], [5.489, 4.585, 13.305], [9.069, 2.975, 8.359], [4.931, 8.073, 10.857], [6.768, 6.92, 7.61], [9.789, 1.638, 8.916], [0.836, 6.633, 6.869], [1.857, 2.692, 13.072], [7.237, 9.408, 7.364], [7.303, 9.393, 13.315], [10.202, 1.742, 10.47], [4.07, 10.348, 14.802], [3.229, 7.18, 5.796], [1.272, 0.677, 5.536], [10.007, 5.614, 11.363], [5.15, 3.899, 10.856], [5.966, 8.49, 9.65], [9.05, 5.448, 20.893], [8.644, 2.473, 16.71], [6.723, 10.155, 19.266], [10.236, 5.334, 24.504], [2.179, 5.34, 24.543], [7.747, 3.592, 22.735], [2.502, 1.775, 19.079], [1.031, 0.084, 24.124], [6.227, 1.967, 20.302], [10.273, 3.584, 22.547], [2.18, 8.833, 24.543], [6.334, 5.12, 20.355], [4.981, 5.346, 24.485], [10.471, 0.213, 20.354], [3.611, 8.838, 23.009], [10.467, 3.56, 20.468], [2.472, 5.312, 19.241], [4.331, 8.804, 20.791], [4.982, 1.845, 24.487], [8.204, 8.676, 16.852], [10.273, 7.086, 22.547], [5.022, 7.09, 22.527], [9.1, 1.778, 20.865], [9.05, 3.701, 19.09], [8.864, 5.342, 23.031], [2.494, 5.684, 17.058], [8.864, 1.842, 23.031], [1.031, 7.086, 24.126], [7.749, 7.094, 22.736], [6.272, 0.094, 24.119], [4.981, 8.843, 24.483], [5.588, 0.009, 13.473], [1.033, 3.585, 24.126], [2.493, 0.086, 22.725], [5.021, 3.589, 22.53], [4.059, 0.419, 18.522], [9.307, 7.003, 18.826], [3.807, 5.38, 20.891], [6.274, 3.593, 24.118], [9.297, 0.095, 18.684], [9.47, 8.839, 20.753], [7.421, 5.343, 24.548], [3.764, 1.792, 20.852], [2.496, 3.589, 22.728], [10.236, 8.842, 24.503], [8.149, 8.835, 18.78], [8.547, 5.276, 16.99], [2.183, 1.835, 24.543], [6.821, 7.347, 19.332], [6.274, 7.093, 24.116], [4.927, 6.315, 16.142], [3.184, 8.305, 16.832], [5.161, 6.976, 20.376], [7.936, 5.419, 19.097], [1.288, 3.647, 18.812], [3.612, 1.838, 23.011], [7.424, 1.845, 24.553], [7.745, 0.095, 22.737], [5.081, 3.551, 20.405], [7.421, 8.845, 24.549], [3.612, 5.341, 23.011], [5.048, 0.164, 20.222], [2.493, 7.089, 22.724], [8.863, 8.844, 23.03], [1.47, 7.125, 19.184], [1.108, 5.231, 20.797], [1.494, 10.47, 19.129], [5.02, 0.092, 22.53], [10.241, 1.835, 24.5], [10.272, 0.082, 22.544], [10.485, 6.957, 20.461], [2.947, 10.344, 16.503], [4.371, 3.683, 15.904], [6.588, 1.27, 14.616], [0.568, 3.589, 16.399], [2.401, 1.734, 17.035], [1.774, 8.961, 13.188], [7.151, 6.864, 15.155], [7.109, 4.094, 15.252], [7.883, 1.801, 18.944], [0.481, 7.642, 16.76], [1.11, 1.916, 20.655], [9.02, 0.17, 15.452], [1.24, 9.892, 15.698], [1.028, 1.28, 12.688], [7.158, 2.949, 13.417], [6.71, 3.772, 17.955], [9.563, 8.316, 13.971], [4.146, 6.626, 18.679]]}, "structure_after_r2SCAN": {"cell_angstrom": [10.5, 10.5, 30.0], "elements": "Si O O O O O Si O O O O O Si Si O Si O O O Si O O O Si O Si Si Si O O Si Si O Si Si Si O O O Si Si O Si O O Si O O O O O Si O Si O O O O Si O Si O Si O O O O O O O O O O O O O O O Hf Hf O O O O O Hf Hf Hf Hf O O O O O O O Hf O Hf Hf O Hf O Hf Hf O O O O O Hf O O O O O O Hf O O O Hf O O Hf Hf O Hf O O Hf O Hf Hf O Hf O O O O O O Hf Hf Ba O Ba O Ba Ba O Eu Ba O Ba O O Eu O O O", "tags": "11011111001111111000010010000111011000100000100000101010101000101110011111122212122121211121221121222221222111211212211212111112221221221112221111111111111111111", "positions_angstrom": [[10.207, 1.054, 11.908], [1.544, 6.312, 13.202], [5.498, 1.942, 8.016], [4.942, 8.938, 12.103], [9.252, 1.792, 12.939], [3.484, 7.807, 10.282], [2.453, 6.724, 9.651], [2.126, 2.685, 14.53], [8.62, 5.064, 6.916], [3.021, 6.167, 8.222], [5.767, 1.412, 12.141], [7.606, 5.05, 11.743], [8.935, 8.738, 12.574], [5.929, 4.979, 11.786], [5.439, 6.416, 11.249], [8.118, 3.624, 16.64], [8.494, 7.592, 11.487], [2.45, 4.68, 6.013], [6.457, 4.384, 8.245], [3.416, 8.642, 6.477], [3.221, 0.674, 7.656], [8.333, 5.93, 9.402], [1.993, 8.897, 7.273], [6.089, 3.212, 7.194], [1.138, 3.765, 12.31], [8.752, 9.887, 7.538], [2.376, 6.126, 6.707], [6.188, 8.374, 8.028], [5.011, 3.895, 6.19], [3.974, 1.561, 10.122], [4.298, 6.631, 16.933], [4.675, 2.344, 11.368], [9.232, 0.253, 6.239], [8.678, 6.058, 10.971], [1.143, 5.363, 11.992], [0.744, 7.982, 7.8], [3.233, 3.182, 8.009], [9.786, 8.64, 7.711], [1.074, 7.559, 9.338], [7.53, 5.58, 8.032], [8.826, 3.444, 6.817], [0.48, 1.343, 7.856], [0.002, 1.269, 6.296], [3.533, 9.895, 5.447], [2.16, 5.551, 10.699], [3.462, 3.5, 6.409], [7.404, 2.807, 6.346], [4.726, 8.61, 7.41], [8.807, 0.345, 8.857], [3.287, 2.171, 5.502], [4.562, 3.359, 18.697], [3.953, 1.818, 8.558], [9.774, 9.971, 11.823], [2.821, 0.724, 6.05], [3.494, 2.599, 12.401], [9.991, 2.781, 5.89], [5.663, 4.486, 13.271], [9.069, 2.975, 8.359], [5.017, 7.946, 10.842], [6.768, 6.92, 7.61], [9.789, 1.638, 8.916], [0.836, 6.633, 6.869], [1.983, 2.563, 12.974], [7.237, 9.408, 7.364], [7.544, 9.254, 13.287], [10.257, 1.748, 10.443], [4.308, 10.08, 14.748], [3.229, 7.18, 5.796], [1.272, 0.677, 5.536], [10.14, 5.578, 11.372], [5.399, 3.715, 10.851], [6.004, 8.467, 9.645], [9.852, 5.128, 20.718], [8.973, 2.24, 16.531], [7.482, 9.83, 19.166], [11.079, 5.047, 24.302], [3.022, 5.053, 24.341], [8.59, 3.305, 22.533], [3.313, 1.588, 18.915], [1.874, -0.203, 23.921], [6.982, 1.674, 20.188], [11.117, 3.297, 22.344], [3.024, 8.546, 24.341], [7.118, 4.908, 20.319], [5.824, 5.059, 24.282], [11.276, -0.079, 20.103], [4.455, 8.552, 22.806], [11.251, 3.272, 20.289], [3.224, 5.056, 19.094], [5.091, 8.525, 20.625], [5.826, 1.558, 24.284], [8.857, 8.36, 16.722], [11.116, 6.799, 22.345], [5.865, 6.804, 22.324], [9.939, 1.481, 20.661], [9.86, 3.439, 18.87], [9.707, 5.055, 22.829], [3.118, 5.425, 16.944], [9.707, 1.555, 22.828], [1.875, 6.8, 23.923], [8.592, 6.807, 22.533], [7.115, -0.193, 23.916], [5.824, 8.556, 24.28], [5.797, -0.193, 13.477], [1.876, 3.298, 23.923], [3.336, -0.201, 22.523], [5.864, 3.302, 22.328], [4.799, 0.19, 18.41], [10.05, 6.688, 18.648], [4.599, 5.107, 20.689], [7.117, 3.306, 23.916], [10.056, -0.228, 18.488], [10.283, 8.56, 20.549], [8.264, 5.056, 24.346], [4.558, 1.561, 20.68], [3.339, 3.302, 22.526], [11.08, 8.555, 24.3], [8.903, 8.525, 18.639], [9.019, 4.994, 16.84], [3.026, 1.548, 24.34], [7.57, 7.044, 19.151], [7.117, 6.806, 23.913], [5.402, 6.252, 15.869], [3.603, 8.074, 16.764], [5.908, 6.705, 20.187], [8.664, 5.145, 19.003], [2.054, 3.396, 18.686], [4.456, 1.551, 22.809], [8.267, 1.558, 24.351], [8.589, -0.192, 22.534], [5.906, 3.307, 20.17], [8.264, 8.558, 24.346], [4.455, 5.054, 22.808], [5.804, -0.101, 20.074], [3.336, 6.802, 22.521], [9.707, 8.557, 22.827], [2.224, 6.866, 19.038], [1.885, 4.954, 20.635], [2.244, 10.244, 18.755], [5.863, -0.195, 22.327], [11.084, 1.548, 24.297], [11.115, -0.205, 22.342], [11.253, 6.666, 20.273], [3.25, 10.083, 16.536], [4.566, 3.52, 15.605], [6.77, 1.085, 14.595], [0.913, 3.332, 16.497], [3.067, 1.551, 16.886], [2.16, 8.823, 13.131], [7.652, 6.656, 15.04], [7.269, 3.887, 15.306], [8.614, 1.488, 18.793], [1.004, 7.23, 16.442], [1.91, 1.602, 20.434], [9.438, -0.07, 15.334], [1.57, 9.639, 15.664], [1.254, 1.135, 12.485], [7.349, 2.767, 13.398], [7.322, 3.568, 18.086], [9.878, 8.231, 13.762], [4.86, 6.401, 18.483]]}, "run_times": ["melt and quench of 2 cells with the learned potential PET-MAD, 64 runs (161 atoms): 1,944 to 5,264 s each on 4 vCPUs (AMD EPYC, Intel Xeon).", "r²SCAN relaxation in VASP, 128 runs (161 atoms): 1,142 to 6,429 s each on 16 vCPUs (AMD EPYC, Intel Xeon).", "HSE06 single point in VASP, 4 runs (161 atoms): 1,401 to 2,580 s each on 16 vCPUs (AMD EPYC)."]}